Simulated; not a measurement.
{"formula": "WFe4Rh", "space_group": "F-43m", "property": "Bader charges", "method": {"name": "r²SCAN, with Bader's analysis of the density", "program": "our DFT code", "known_error": "In our tests on over 100 crystals, our DFT code's and VASP's mean charges of an element differed by 0.01 e in the median, and by about 0.3 e at most, in perchlorates, where our DFT code's match a calculation with all the electrons."}, "notes": ["A Bader charge is not an oxidation state: in a salt it's usually smaller, and in an alloy it also counts how the atoms share the space.", "Our own script averages the atoms' charges, and gives any maximum of the density on a bond between two like atoms of a non-metal or metalloid to those atoms.", "Electrons between the atoms, as in an electride, count as an atom's unless the density has a maximum there.", "The values leave out spin–orbit coupling.", "The remaining notes are on the crystal's structure and ground state.", "r²SCAN puts the magnetic metals Cr, Fe and Co too low in energy beside many of their compounds, so one that has been made can seem unstable, most of all where that element is among its competing phases.", "The magnetic orders were compared without spin–orbit coupling, which is strong on W, and can change which is lowest.", "r²SCAN can give a metal moments that are too large, or that the real one lacks, and can choose the wrong order."], "structure": {"cell": {"a": 6.691}, "sites": [["W", "4a", 0, 0, 0], ["Fe", "16e", 0.6256, 0.6256, 0.6256], ["Rh", "4c", 0.25, 0.25, 0.25]], "relaxed_in": "r²SCAN", "starting_structure": "a calculated one from the Alexandria database"}, "values": {"mean_charges_e": {"W": 0.57, "Fe": 0.01, "Rh": -0.62}, "mean_basin_volumes_Å3": {"W": 15.6, "Fe": 10.7, "Rh": 16.3}}, "ground_state": {"method": "r²SCAN", "program": "our DFT code", "energy_above_hull_meV_per_atom": 179, "magnetic_order": "ferrimagnetic"}, "run_times": {"this_property": ["Our DFT code, r²SCAN single point with Bader charges (6 atoms, 11×11×11 k-mesh, spin-polarised): 55 s on 4 vCPUs (AMD EPYC)."]}}